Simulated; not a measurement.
{"formula": "Sr8P5I", "space_group": "I-4", "property": "electric field gradients and quadrupole couplings", "method": {"name": "r²SCAN+rVV10", "program": "dft", "known_error": "In our tests on 74 crystals, 83 quadrupole couplings of various elements lay typically 10% from the measured ones, and within 25% four times in five, though small ones can be far off."}, "notes": ["The gradients are for atoms at rest. Vzz is the tensor's principal value of largest size. A coupling is the size of eQVzz/h, for the isotope's tabulated quadrupole moment Q (Stone, IAEA, INDC(NDS)-0833, 2021). A site's number counts its element's sites in the structure's order.", "Spin–orbit coupling is left out, which can move the gradients at and beside I. In our tests it moved some heavy elements' by next to nothing, and Bi's in Bi₂Se₃ by over half.", "The remaining notes are on the crystal's structure and ground state.", "The gap in r²SCAN+rVV10 is typically 20 to 30% too narrow, by our tests."], "structure": {"cell": {"a": 9.389, "c": 9.272}, "sites": [["Sr", "8g", 0.0661, 0.3064, 0.9303], ["Sr", "8g", 0.0782, 0.1623, 0.3111], ["P", "2a", 0, 0, 0], ["P", "8g", 0.1349, 0.2462, 0.6213], ["I", "2c", 0, 0.5, 0.25]], "relaxed_in": "r²SCAN+rVV10", "starting_structure": "a calculated one, made by putting other elements into a structure from the Materials Project or the Crystallography Open Database and relaxing it with the learned potential PET-OMat"}, "values": {"sites": {"Sr1": {"Vzz_1e21_V_per_m2": 3.15, "asymmetry": 0.28, "isotope": "87Sr", "quadrupole_coupling_size_MHz": 23.2, "highest_NQR_line_MHz": 3.84}, "Sr2": {"Vzz_1e21_V_per_m2": 6.38, "asymmetry": 0.72, "isotope": "87Sr", "quadrupole_coupling_size_MHz": 47.1, "highest_NQR_line_MHz": 7.51}, "P1": {"Vzz_1e21_V_per_m2": 2.71, "asymmetry": 0.0}, "P2": {"Vzz_1e21_V_per_m2": 2.33, "asymmetry": 0.74}, "I": {"Vzz_1e21_V_per_m2": 3.13, "asymmetry": 0.0, "Vzz_axis": "along c", "isotope": "127I", "quadrupole_coupling_size_MHz": 52.1, "highest_NQR_line_MHz": 15.6}}}, "ground_state": {"method": "r²SCAN+rVV10", "program": "dft", "energy_above_hull_meV_per_atom": 0, "magnetic_order": "none"}, "notes_on_the_results": {"notes": ["By Löwdin's projections, I's p orbital along the axis of Vzz holds 1.71 electrons, and the two across it 1.71 each on average. These counts move charge from anions to cations, so they compare only between sites with like neighbours, and to about 0.03 electron. In our tests an imbalance of under 0.2 electron followed the gradient poorly."]}, "run_times": {"this_property": ["r²SCAN+rVV10 single point with electric field gradients (14 atoms, 96 k-points): 32 s on 4 vCPUs (Intel Xeon).", "r²SCAN+rVV10 single point (14 atoms, 96 k-points): 39 s on 4 vCPUs (Intel Xeon).", "Together these used 4.7 vCPU-minutes."]}}